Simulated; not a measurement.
{"formula": "MgBe2Br6", "space_group": "C2/c", "property": "relaxed structure and formation energy", "method": {"name": "r²SCAN+rVV10", "program": "dft"}, "notes": ["The hull is built from a list of measured and predicted phases of these elements, in the same method. Most of those were relaxed by a learned potential and then loosely by DFT, which in a few left the potential's cell as it was.", "A label such as Br1 counts that element's sites, in the structure's order.", "The formation energy is relative to hcp Mg, hcp Be and solid Br₂.", "Our list of phases has no other structure of this formula, so none was compared.", "The gap of a halide in r²SCAN+rVV10 is typically 25 to 35% too narrow, by our tests."], "structure": {"cell": {"a": 13.276, "b": 12.895, "c": 6.18, "beta": 114.12}, "sites": [["Mg", "4e", 0, 0.2027, 0.25], ["Be", "8f", 0.2082, 0.4215, 0.301], ["Br", "8f", 0.1152, 0.0915, 0.6013], ["Br", "8f", 0.1249, 0.2871, 0.088], ["Br", "8f", 0.1546, 0.4333, 0.5913]], "relaxed_in": "r²SCAN+rVV10", "before_relaxation": {"source": "a calculated one from the Alexandria database", "space_group": "C2/c", "cell": {"a": 13.58, "b": 13.877, "c": 6.317, "beta": 114.72}, "sites": [["Mg", "4e", 0, 0.2195, 0.25], ["Be", "8f", 0.2251, 0.4241, 0.3291], ["Br", "8f", 0.1053, 0.1091, 0.593], ["Br", "8f", 0.1214, 0.3094, 0.1041], ["Br", "8f", 0.1864, 0.4368, 0.6347]]}}, "values": {"formation_energy_eV_per_atom": -1.28, "energy_above_hull_meV_per_atom": 48, "cohesive_energy_eV_per_atom": 3.33, "band_gap_eV": 5.16, "gap_is_direct": false, "least_direct_gap_eV": 5.28, "density_g_per_cm3": 3.59, "volume_Å3_per_atom": 26.82, "magnetic_order": "none", "dimensions_of_bonding": 3, "is_polar": false, "nearest_neighbours_Å": {"Be–Br": 2.18, "Mg–Br": 2.51}, "neighbours": {"Mg": "4 Br (2 at 2.51 and 2 at 2.53 Å) [MgBr₄ tetrahedron, angles 100 to 129°]", "Be": "4 Br (2 at 2.18, 1 at 2.19 and 1 at 2.22 Å) [BeBr₄ tetrahedron, angles 106 to 117°]", "Br1": "1 Be at 2.18 Å and 1 Mg at 2.53 Å", "Br2": "1 Be at 2.18 Å and 1 Mg at 2.51 Å", "Br3": "2 Be at 2.19 and 2.22 Å (114° apart)"}, "shortest_distances_of_other_pairs_Å": {"Be–Be": 3.69, "Mg–Be": 3.87}, "lowest_mixture_of_other_formulas": [{"formula": "BeBr2", "space_group": "Ibam", "share_of_atoms": 0.667, "formation_energy_eV_per_atom": -1.137, "structure_is_from": "the Materials Project"}, {"formula": "MgBr2", "space_group": "P-3m1", "share_of_atoms": 0.333, "formation_energy_eV_per_atom": -1.71, "structure_is_from": "the Materials Project"}], "energy_above_that_mixture_meV_per_atom": 48}, "notes_on_the_results": {"notes": ["DFT reaches this structure both by itself and after a learned potential has taken the relaxation's first steps. No distortion of lower symmetry was looked for, except any that an order of spins or orbitals brings, so the crystal may be unstable against one.", "Through its 4 Br, Mg shares corners with 4 Be. Through its 4 Br, Be shares corners with 2 Mg and 2 Be (Be–Br–Be 114°).", "No moments survive from a start with parallel spins.", "The band gap is indirect, from a point near k = (0.65, 0, −0.26) to Γ. The least direct gap lies at Γ. Here k is in the reciprocal axes of the conventional cell."], "on_the_method": {"known_error": "On compounds with a large volume per atom in our tests, it missed measured formation enthalpies by 0.06 eV per atom and volumes by 1.7% on average. Its competing phases and elements may have used any of our builds. Put on one zero, their energies agreed within 0.13 meV per atom in nine of ten, but about one magnetic run in fifty ended in another state."}}, "run_times": {"relaxation_and_ground_state": ["The learned potential PET-MAD, first guess at the structure, which DFT may not use (18 atoms): 20 s on 4 vCPUs (AMD EPYC).", "r²SCAN+rVV10 single point, 3 runs (18 atoms): from 8 s (24 k-points, spin-polarised) to 10 s (18 k-points, spin-polarised) on 16 vCPUs (Intel Xeon), summing to 27 s.", "r²SCAN+rVV10 relaxation, 3 runs (18 atoms): from 6 s (18 k-points, 2 steps) to 15 s (16 k-points, 6 steps) on 16 vCPUs (Intel Xeon), summing to 35 s.", "r²SCAN+rVV10 single point with band energies, 3 runs (18 atoms, 24 k-points): from 7 s (bands at 24 k-points) to 17 s (bands at 68 k-points) on 16 vCPUs, summing to 31 s.", "Together these used 26 vCPU-minutes."]}}